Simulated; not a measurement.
{"formula": "Ca3MgPd3", "space_group": "Cmcm", "property": "surface energy and work function", "of": {"face": "(0 1 0)", "termination": "2 Ca, with Pd at 0.76 Å and 2 Pd at 2.25 Å beneath it as cut"}, "method": {"name": "r²SCAN on a slab", "program": "dft", "known_error": "In our r²SCAN tests, work functions were 0.2 eV too low on average and up to 0.7 (37 faces of 16 crystals), and five elements' mean surface energies within 21% of measurement; compounds' are untested."}, "notes": ["The surface stress is rough: in our test on one face of a metal, it went from 0.8 to 1.9 N/m with the mesh and the thickness.", "The cut isn't flat, but goes round some atoms.", "The cut breaks 16.6 Ca–Ca (3.77 to 3.82 Å), 16.6 Ca–Pd (3.05 to 3.13 Å) and 13.3 Ca–Mg (3.42 Å) bonds per nm², for the two new faces together.", "The slab is bare and stoichiometric. A learned potential (PET-OMat) chose its cut and starting positions, from which r²SCAN relaxed it. A reconstruction may have been missed, and no other thickness was tried."], "structure": {"cell": {"a": 4.279, "b": 10.675, "c": 14.08}, "sites": [["Ca", "4c", 0, 0.016, 0.25], ["Ca", "8f", 0, 0.294, 0.1071], ["Mg", "4a", 0, 0, 0], ["Pd", "4c", 0, 0.7231, 0.25], ["Pd", "8f", 0, 0.417, 0.5888]], "relaxed_in": "r²SCAN", "starting_structure": "a calculated one from the Alexandria database", "slab": {"atoms": 28, "thickness_A": 10.7, "surface_cell": {"a": 4.28, "b": 14.08, "gamma": 90.0}}}, "values": {"surface_energy_J_per_m2": 0.83, "work_function_eV": 2.51, "tensile_surface_stress_averaged_over_directions_N_per_m": 0.9, "outer_atoms_move_out_from_slab_middle_A": {"Ca": -0.15}}, "ground_state": {"method": "r²SCAN", "program": "dft", "energy_above_hull_meV_per_atom": 0, "magnetic_order": "none"}, "run_times": {"this_property": ["The learned potential PET-OMat, first guess at the structure, which DFT may not use (14 atoms): 9 s on 4 vCPUs (AMD EPYC).", "The learned potential PET-OMat, screening and relaxations of candidate slabs, 3 runs (at most 112 atoms): from 25 s (1 face) to 5.3 min (14 faces) on 16 vCPUs (AMD EPYC), summing to 6.2 min.", "r²SCAN relaxation in a fixed cell, 4 runs (cell with vacuum): from 37 s (28 atoms, 36 k-points, 4 steps) to 90 s (70 atoms, 12 k-points, 5 steps) on 16 vCPUs (Intel Xeon), summing to 3.4 min.", "r²SCAN single point, 8 runs: from 26 s (14 atoms, 845 k-points) to 2.5 min (14 atoms, 744 k-points) on 16 vCPUs (Intel Xeon), summing to 10 min.", "Together these used 5.2 vCPU-hours.", "These runs were for 4 cuts of its faces together."]}}